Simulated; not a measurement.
{"compound": "Ni(C14H20Si2)", "formula": "C14H20NiSi2", "g_per_mol": 303.2, "ligands_with_charges_guessed_from_their_bond_lengths": {"C14H20Si2": "C[Si](C)(c1ccc[cH-]1)[Si](C)(C)[c-]1cccc1, bound by 10 C"}, "crystal": "The start is a measured structure (at 100 K, Braunschweig et al., 2007, doi:10.1021/om701037s; COD 4074097). As it's used here, it's in P2_1/c and is made of molecules, with 8 C14H20NiSi2 in a primitive cell.", "method": "Plane-wave PAW DFT in VASP 6.6.1, at 520 eV, without spin–orbit coupling. rev-vdW-DF2 relaxed the crystal, with its cell and in its starting symmetry unless a mode at Γ proved clearly unstable, and the free molecule. r²SCAN-D4, r²SCAN+rVV10 and, in all but the dearest crystals, PBE0-D4 are single points on those structures. The compound is taken to stay this crystal and to evaporate whole: melting, other crystal forms, the loss of a ligand and decomposition weren't calculated, so a value doesn't show that it can be sublimed. Each molecule is in a cube that keeps it over 9 Å from its images, with a dipole correction. The crystal's k-mesh is 2×1×1 for its energies, in a primitive cell of 8.1×16.7×21.4 Å, and repeats over at least 10.5 Å for its relaxation. PBE0's exact exchange is cut off at 7 Å in both phases. No larger or smaller molecule was tried in the vapour. Its vibrations weren't calculated, so it has no vapour pressure, and the crystal's stability is untested.", "known_errors": ["In a check against measurements, rev-vdW-DF2 met our marks for enthalpies and temperatures, but missed our mark for changes between like compounds. They're mostly halides, carbonyls, cyclopentadienyls and β-diketonates, with no amide or alkoxide. Some vibrations, single points and gases' shapes were redone after its first scores.", "On 69 measured crystals the enthalpy's mean error was 13% in rev-vdW-DF2, 13% in r²SCAN-D4, 19% in r²SCAN+rVV10 and 11% in PBE0-D4, with biases of +8%, +3%, +17% and +3%. Part of that is the measurements', as two of one compound differ by 13% on average, in the 39 that have several. In rev-vdW-DF2 the change between 92 like pairs was off by 14 kJ/mol (81% of its mean size), with the right sign in 40 of the 53 changes of 10 kJ/mol or more.", "On 29, the kelvins at which a measured pressure is reached were off by 8%, 12%, 8% and 12%, in that order of methods, and the pressures by a mean 1.0, 1.6, 1.0 and 1.7 powers of ten. For the 16 metal-organics, hypothetical packings included, log10 of the calculated pressure over the measured one averaged +1.2, +1.9, +0.1 and +2.4, and 9 M(acac)3's entropies of sublimation were 12 to 20% too high, which r²SCAN+rVV10's high enthalpies offset.", "Hypothetical packings were off by 24% in 25 enthalpies and 15% in 6 temperatures, in rev-vdW-DF2. The worst temperature, ZrBr4's, was off by -44%.", "A second DFT program, our DFT code, repeated 44 early crystals' static energies on the same structures. It differed by a mean 1.5% in r²SCAN+rVV10, but was always lower in rev-vdW-DF2: by 4 to 7% for compounds with carbon, and by up to 18% for halides.", "In small crystals, 680 eV (six tested) or finer grids (five) moved the static energies by 0.6% at most. Another 3 Å on the least vacuum and the mesh's least repeat (eleven) moved them by up to 0.3%, or 2% in SbI3. A larger cell for the vibrations moved six crystals' entropies by up to 1.6%, and their lowest optical modes by up to 7%, but in 39 whose first cell had forces of over 0.04 eV/Å it moved the entropy by up to 6%, and in 17 of those a low mode by 10 to 58%. ", "For a random 30 early molecules of over 35 atoms, a longer search of the gas's shapes, from another seed, gained at most 0.6 kJ/mol (0.3% of the static energy). "], "spin": {"net_unpaired_electrons": "2", "about": "The lowest that was found in r²SCAN, for the molecule in its starting shape. It's held in both phases, with the crystal's molecules parallel.", "others_in_kJ_per_mol_above_it": {"0": 92}}, "sublimation": [{"change": "Ni(C14H20Si2), crystal → Ni(C14H20Si2), gas", "static_energy_kJ_per_mol": {"rev-vdW-DF2": 112.4, "r²SCAN-D4": 101.6, "r²SCAN+rVV10": 115.0, "PBE0-D4": 101.4, "range": "13.6 kJ/mol, 13% of their mean size"}, "enthalpy_at_298_K_kJ_per_mol_guessed_as_2RT_less": {"rev-vdW-DF2": 107.4, "r²SCAN-D4": 96.7, "r²SCAN+rVV10": 110.0, "PBE0-D4": 96.4, "range": "13.6 kJ/mol, 13% of their mean size"}}], "parts_of_the_first_static_energy_kJ_per_mol": {"parting_the_rigid_molecules_in_rev-vdW-DF2": 114.4, "their_relaxing_in_the_gas_in_rev-vdW-DF2": -2.1, "the_D4_term_of_r²SCAN-D4": 67.0, "the_D4_term_of_PBE0-D4": 109.3}, "in_rev-vdW-DF2": {"mean_bonds_Å": {"measured": {"Ni–C": 2.178}, "relaxed_crystal": {"Ni–C": 2.172}, "gas": {"Ni–C": 2.169}}, "crystal": {"density_g_per_cm3": 1.394, "short_contacts_between_molecules_Å": {"Si···H": 3.09, "C···H": 2.68, "H···H": 2.18, "Ni···C": 4.13}, "space_group": "P2_1/c", "hall_symbol": "-P 2ybc", "cell_Å_and_degrees": [8.114, 16.666, 21.372, 90.0, 90.364, 90.0], "fractional_sites": "Ni 0.5065 0.3418 0.9667; Ni 0.9390 0.7841 0.7687; Si 0.6922 0.1725 0.0208; Si 0.4753 0.1405 0.9497; Si 0.0329 0.5897 0.7411; Si 0.8476 0.6001 0.8261; C 0.8947 0.1352 0.9893; C 0.6568 0.1315 0.1018; C 0.3152 0.0758 0.9888; C 0.5594 0.0906 0.8771; C 0.6075 0.4169 0.0401; C 0.7165 0.4170 0.9878; C 0.2568 0.3649 0.9331; C 0.3686 0.3674 0.8816; C 0.5958 0.3363 0.0626; C 0.7717 0.3367 0.9782; C 0.2652 0.2865 0.9599; C 0.4452 0.2906 0.8769; C 0.6975 0.2853 0.0243; C 0.3823 0.2391 0.9255; C 0.9362 0.5424 0.6695; C 0.2193 0.5321 0.7687; C 0.6604 0.5338 0.8162; C 0.9591 0.5776 0.9017; C 0.1801 0.8277 0.7368; C 0.0640 0.8282 0.6863; C 0.8128 0.8471 0.8426; C 0.6977 0.8339 0.7927; C 0.1964 0.7469 0.7581; C 0.0091 0.7476 0.6765; C 0.8667 0.7703 0.8645; C 0.6816 0.7495 0.7840; C 0.0908 0.6959 0.7212; C 0.7860 0.7086 0.8283; H 0.9973 0.1496 0.0214; H 0.9225 0.1621 0.9434; H 0.8922 0.0694 0.9834; H 0.7627 0.1465 0.1322; H 0.6432 0.0657 0.1011; H 0.5448 0.1569 0.1230; H 0.2085 0.0641 0.9580; H 0.2706 0.1051 0.0317; H 0.3685 0.0176 0.0026; H 0.6190 0.0328 0.8882; H 0.6524 0.1293 0.8546; H 0.4605 0.0791 0.8425; H 0.5453 0.4695 0.0588; H 0.7514 0.4693 0.9605; H 0.1798 0.4143 0.9491; H 0.3916 0.4189 0.8516; H 0.5174 0.3161 0.1008; H 0.8532 0.3170 0.9409; H 0.1974 0.2667 0.0010; H 0.5407 0.2747 0.8434; H 0.0247 0.5398 0.6306; H 0.8292 0.5778 0.6534; H 0.8933 0.4810 0.6792; H 0.3133 0.5263 0.7320; H 0.1822 0.4714 0.7835; H 0.2762 0.5622 0.8095; H 0.5630 0.5505 0.8494; H 0.6921 0.4703 0.8245; H 0.6079 0.5387 0.7686; H 0.8797 0.5901 0.9423; H 0.0709 0.6148 0.9068; H 0.9984 0.5143 0.9042; H 0.2449 0.8795 0.7559; H 0.0236 0.8805 0.6597; H 0.8521 0.9052 0.8606; H 0.6338 0.8801 0.7660; H 0.2731 0.7275 0.7975; H 0.9164 0.7293 0.6422; H 0.9585 0.7596 0.9011; H 0.6064 0.7207 0.7480"}, "gas": {"Ni(C14H20Si2)": {"search": "The learned potential OrbMol-v2 relaxed 16 shaken starts, with any groups turned, and no other isomer tried. DFT relaxed the shape that it has in the crystal's start, and the potential's lowest. They ended within 0.3 kJ/mol.", "ligand_atoms_at_bonding_distance": "Ni has 10 C", "dipole_D_in_r²SCAN": 0.02, "structure_Å": "Ni 1.068 0.096 0.947; Si -1.348 1.072 -1.224; Si -1.257 -1.306 -1.086; C -3.024 1.736 -0.659; C -0.969 1.681 -2.971; C -0.824 -2.082 -2.752; C -2.879 -2.027 -0.441; C 2.107 2.005 0.870; C 1.159 2.031 1.937; C 2.251 -1.724 1.086; C 1.302 -1.699 2.153; C 1.390 1.799 -0.346; C -0.137 1.840 1.373; C 1.526 -1.715 -0.142; C -0.002 -1.674 1.577; C -0.016 1.691 -0.054; C 0.114 -1.682 0.142; H -3.034 2.838 -0.677; H -3.261 1.413 0.367; H -3.833 1.376 -1.314; H -0.962 2.783 -3.008; H -1.723 1.320 -3.688; H 0.014 1.325 -3.318; H -0.733 -3.177 -2.663; H 0.130 -1.694 -3.143; H -1.601 -1.865 -3.503; H -3.710 -1.808 -1.129; H -3.145 -1.607 0.542; H -2.805 -3.122 -0.331; H 3.184 2.124 0.967; H 1.385 2.173 2.991; H 3.333 -1.748 1.192; H 1.534 -1.700 3.216; H 1.839 1.712 -1.334; H -1.068 1.790 1.937; H 1.971 -1.709 -1.136; H -0.936 -1.631 2.135"}}}, "run_times": ["r²SCAN single point on a molecule, to choose its spin, in VASP, 2 runs (37 atoms): 64 to 114 s each on 16 vCPUs (AMD EPYC, Intel Xeon).", "rev-vdW-DF2 relaxation of a crystal and its cell in VASP (296 atoms): 10,751 s on 32 vCPUs (AMD EPYC).", "single points on a crystal, up to r²SCAN+rVV10, in VASP (296 atoms): 3,155 s on 32 vCPUs (AMD EPYC).", "single points on a crystal, up to PBE0, in VASP (296 atoms): 14,916 s on 32 vCPUs (Intel Xeon).", "rev-vdW-DF2 single point on a molecule in its crystal's shape, in VASP, 2 runs (37 atoms): 1,153 to 1,175 s each on 16 vCPUs (AMD EPYC).", "a search of a molecule's shapes, with the learned potential OrbMol-v2 (37 atoms): 89 s on 8 vCPUs (AMD EPYC).", "rev-vdW-DF2 relaxation of a molecule in VASP, 2 runs (37 atoms): 921 to 1,966 s each on 16 vCPUs (AMD EPYC).", "single points on a molecule, up to r²SCAN+rVV10, in VASP (37 atoms): 1,311 s on 16 vCPUs (AMD EPYC).", "single points on a molecule, up to PBE0, in VASP (37 atoms): 1,266 s on 16 vCPUs (AMD EPYC)."]}